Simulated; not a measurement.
{"formula": "AlGeP", "space_group": "P3m1", "property": "point defect", "of": {"defect": "Al vacancy", "site": ["Al", "1a", 0, 0, 0]}, "method": {"name": "r²SCAN supercell at one k-point, searched from several starting structures in PBEsol, corrected for its size, and set against HSE06's band edges", "program": "VASP 6.6.1, with our DFT code for the band edges and the permittivity, and pydefect 0.10.1 for the correction"}, "notes": ["Two or more of the vacancy's holes can bond the anions around it in many ways, and the search began from few of those. In our tests on cations' vacancies a wider one lowered some states by over 1 eV, and changed the stable charges of 25 of 38, mostly by adding a positive one low in the gap. So at the charges that hold that many holes the energy may be too high, and a stable charge or a level may be missing or wrong."], "caution": "Some of these results are doubtful; see the notes after them.", "values": {"host_band_gap_eV": 1.29, "stable_charges": [1, 0, -1, -3], "further_charges_may_be_stable": true, "transition_levels": [{"charges": "+1/0", "above_valence_band_eV": 0.42, "below_conduction_band_eV": 0.87}, {"charges": "0/-1", "above_valence_band_eV": 0.74, "below_conduction_band_eV": 0.55}, {"charges": "-1/-3", "above_valence_band_eV": 1.11, "below_conduction_band_eV": 0.18}], "formation_energy_with_fermi_level_at_valence_band_top_eV": {"+1": 1.19, "0": 1.61, "-1": 2.34, "-2": 3.61, "-3": 4.56}, "formation_energy_with_fermi_level_in_mid_gap_eV": 1.61, "growth_for_these_energies": {"favours_the_defect": "most", "chemical_potentials_from_elements_at_0_K_eV": {"Al": -1.44}, "in_equilibrium_with": ["the phases into which the crystal would decompose, in its place", "elemental Ge", "solid AlP from the Materials Project", "solid GeP from the Materials Project"]}, "opposite_growth": {"chemical_potentials_from_elements_at_0_K_eV": {"Al": 0.0}, "in_equilibrium_with": ["the phases into which the crystal would decompose, in its place", "elemental Al"], "adds_to_formation_energy_eV": 1.44}, "unpaired_electrons": {"+1": 0, "0": 1, "-1": 0, "-3": 0}, "capture_of_a_carrier": {"charge_before": -1, "captures": "hole", "zero_phonon_line_eV": 0.74, "relaxation_energy_eV": 0.24, "mean_phonon_energy_meV": 21, "huang_rhys_factor": 11.7, "classical_barrier_to_nonradiative_capture_eV": 0.25, "emission_peak_if_radiative_eV": 0.49, "emission_width_at_300_K_eV": 0.27}}, "structure": {"cell": {"a": 3.92, "c": 9.641}, "sites": [["Al", "1a", 0, 0, 0], ["Al", "1b", "1/3", "2/3", 0.3268], ["Ge", "1a", 0, 0, 0.7411], ["Ge", "1c", "2/3", "1/3", 0.6521], ["P", "1b", "1/3", "2/3", 0.0816], ["P", "1c", "2/3", "1/3", 0.4067]], "relaxed_in": "r²SCAN", "starting_structure": "a calculated one from the Alexandria database"}, "ground_state": {"method": "r²SCAN", "program": "our DFT code", "energy_above_hull_meV_per_atom": 63, "magnetic_order": "none"}, "notes_on_the_results": {"notes": ["Charges from +3 to −3 were calculated, in a supercell of 54 atoms whose images lie 11.8 Å apart. There, at one mean-value k-point, away from Γ, VASP relaxed 22 defect structures with PBEsol, and then, with r²SCAN, the best at each charge that the defect held. A relaxation stops, often at its first step in the second functional, once it is predicted to gain under 4 meV more in the first or 8 meV in the second, and that gain is counted. One that runs out of steps may have up to 50 meV left. The size correction (after Kumagai and Oba) uses a static permittivity of 11.3 to 11.4 by axis. Of two sites it is on the one that is lowest at a charge of +1, by 1.43 eV in PBEsol. Its other charges were started only there, and on another site its levels may differ.", "Aligned by the mean electrostatic potential, HSE06's valence-band top lies 0.21 eV below r²SCAN's, and its conduction-band bottom 0.08 eV above r²SCAN's, whose gap is 1.00 eV with the supercell's settings. Unless it is said below, a deep level stays put while those edges move, so its depth changes by that edge's shift.", "The level (−1/−3) takes more than one electron at once (negative U), and there the charge −2 lies 0.16 eV higher.", "At a charge of +1, one Ge atom nearby moves 2.2 Å, into the empty site, and then has 3 P at 2.49 Å. At a charge of 0, with one unpaired electron and 37% of the atoms' spin on one Ge, one Ge atom nearby moves 2.2 Å, into the empty site, and then has 3 P at 2.49 Å. At a charge of −1, one Ge atom nearby moves 2.2 Å, into the empty site, and then has 3 P at 2.50 Å. At a charge of −3, its 3 nearest P (at first 2.40 Å away) move about 0.05 Å inwards, and its nearest Ge (at first 2.50 Å away) moves about 0.4 Å inwards.", "These energies put the crystal 63 meV per atom above its competing phases of other formulas, so it is taken as level with them, which narrows the chemical potentials' range or fixes them.", "At a charge of −1 the defect can capture a hole from the valence-band top, which frees 0.74 eV. The atoms then move, by 3.3 amu^½ Å in mass-weighted distance, and give 0.24 eV to phonons, so the emission peaks at 0.49 eV. By the forces that set off that motion, the phonons' mean energy is 21 meV, and so the Huang–Rhys factor is 12. That makes the band 0.17 eV wide at half its height in the cold, and 0.27 eV at 300 K. The two states' parabolas cross 0.25 eV up, which is the classical barrier to capture without light. Any error in HSE06's gap passes into these energies. Stiff modes rule the phonons' mean energy, so the Huang–Rhys factor is a lower bound. In our tests in GaN, this method's emission peaks were 0.15 to 0.9 eV too low.", "That near the conduction-band bottom, and at so high a charge, (−1/−3) may not lie in the gap at all, given the error of the correction for the cell's size.", "No growth is in equilibrium with so unstable a crystal. Its own atoms' chemical potentials are on average 0.06 eV higher than those that are used, and one element's may be many times that, which would shift the formation energies, but not the levels.", "The size correction reaches 1.9 eV, so the energy at a charge of −3 is less sure. At a charge of +1, 0 and −1 it has in effect become Ge on Al's site beside a vacancy of Ge. No barrier to that change was calculated, so a plain vacancy may persist, with other levels. Only the nearest neighbours are listed, so longer bonds may be left out.", "The remaining notes are on the crystal's structure and ground state.", "At its size, the gap in r²SCAN is typically 20 to 40% too narrow, by our tests, and can be under half the real one."], "on_the_method": {"known_error": "This sort of defect wasn't checked systematically, but donors' levels deeper than 0.1 eV were 0.4 eV from measured ones on average, and anion vacancies' 0.6 eV; formation energies were 0.5 eV off for Schottky and Frenkel pairs, nearly all in halides, and a like calculation of neutral oxygen vacancies was 0.8 eV off."}}, "run_times": {"this_property": ["Our DFT code, r²SCAN single point (6 atoms, 72 k-points): 6 s on 4 vCPUs (AMD EPYC).", "Our DFT code, HSE06 single point (6 atoms, 144 k-points): 27 s on 16 vCPUs (AMD EPYC).", "Our DFT code, r²SCAN single point with band energies (6 atoms, 144 k-points, bands at 4 k-points): 5 s on 4 vCPUs (AMD EPYC).", "Our DFT code, r²SCAN DFPT Γ-point phonons, permittivity and Born charges with their ground state (6 atoms, 243 k-points, 1,125-point k-mesh for the density and further k-points of its own for the field's response): 39 s on 16 vCPUs (AMD EPYC).", "pydefect, finite-size charge corrections, 24 runs: 2 to 3 s each on 4 vCPUs (Intel Xeon), summing to 49 s.", "Its runs, timed or not, include those on the perfect crystal, and any on an element, but not those behind its hull of competing phases."]}}